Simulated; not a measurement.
{"formula": "CsLiLaCl5", "space_group": "C2/c", "property": "Bader charges", "method": {"name": "r²SCAN+rVV10, with Bader's analysis of the density", "program": "our DFT code", "known_error": "In our tests on over 100 crystals, our DFT code's and VASP's mean charges of an element differed by 0.01 e in the median, and by about 0.3 e at most, in perchlorates, where our DFT code's match a calculation with all the electrons."}, "notes": ["Sites are numbered by element in the order of the structure's list, and are given only where an element's atoms differ by 0.05 e or more.", "A Bader charge is not an oxidation state: in a salt it's usually smaller, and in an alloy it also counts how the atoms share the space.", "Our own script averages the atoms' charges, and gives any maximum of the density on a bond between two like atoms of a non-metal or metalloid to those atoms.", "The remaining notes are on the crystal's structure and ground state.", "The gap of a halide in r²SCAN+rVV10 is typically 25 to 35% too narrow, by our tests."], "values": {"mean_charges_e": {"Cs": 0.88, "Li": 0.91, "La": 2.13, "Cl": -0.78}, "charges_of_unlike_sites_e": {"Cl1": -0.74, "Cl2": -0.79, "Cl3": -0.8}, "mean_basin_volumes_Å3": {"Cs": 39.3, "Li": 3.9, "La": 20.7, "Cl": 38.1}}, "structure": {"cell": {"a": 8.963, "b": 12.444, "c": 10.189, "beta": 110.49}, "sites": [["Cs", "4e", 0, 0.3546, 0.25], ["Li", "4e", 0, 0.6887, 0.25], ["La", "4a", 0, 0, 0], ["Cl", "4e", 0, 0.0869, 0.25], ["Cl", "8f", 0.105, 0.2024, 0.6113], ["Cl", "8f", 0.1887, 0.4233, 0.929]], "relaxed_in": "r²SCAN+rVV10", "starting_structure": "a calculated one from the Alexandria database"}, "ground_state": {"method": "r²SCAN+rVV10", "program": "our DFT code", "energy_above_hull_meV_per_atom": 89, "magnetic_order": "none"}, "notes_on_the_results": {"notes": ["The basins leave out 4% of the cell, where the density is under 0.001 electrons per bohr³."]}, "run_times": {"this_property": ["Our DFT code, r²SCAN+rVV10 single point with Bader charges (16 atoms, 84 k-points): 15 s on 16 vCPUs (Intel Xeon)."]}}